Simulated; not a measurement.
{"material": "amorphous SiO₂/largely crystalline HfO₂ with an oxide layer of 50% Gd and 50% Yb", "family": "dipole layers between amorphous silica and largely crystalline hafnia", "design": {"dopant": "Gd", "codopant": "Yb", "share": 50}, "added_cations_1e14_per_cm2": {"Gd": 3.63, "Yb": 3.63}, "method": "Learned potentials made this structure. NEP89 quenched the two films, and PET-MAD relaxed them, and then, with every mass set to 25 u, melted the middle of the stack at 5000 K, held it at 3200 K for 4.5 ps, cooled it to 1400 K in 9 ps and then to 100 K, and relaxed it. r²SCAN in VASP at 420 eV (PAW, Γ point, dipole correction) then relaxed it for up to 12 steps, towards 0.12 eV/Å. Atoms tagged 0 stayed where the potentials put them, and those tagged 2 moved as one body. A threshold shift is the vacuum step of a blank, which is the same stack with a layer of HfO₂, less this stack's. The learned potential is poor for open 4f shells, so it melted Y in place of Gd, and only the DFT relaxation tells the two apart. There Gd is trivalent, with its 4f electrons held in the core, so their levels are left out of the gap. The learned potential is poor for open 4f shells, so it melted Lu in place of Yb, and only the DFT relaxation tells the two apart. There Yb is trivalent, with its 4f electrons held in the core, so their levels are left out of the gap. Our DFT code has no PAW file of Eu, Gd or Yb with 4f in the core, so VASP calculated these cells. The undoped ones are our DFT code's.", "check_against_measurements": "This method missed its check: for six elements, differences between mean shifts were 0.32 V off, where 0.25 was allowed and predicting no change gives 0.44. That supports a large change's direction, and not its size. The other quantities are unchecked. Measured with Gd alone, in other stacks: about −0.35 V from a cap of unknown dose, though +0.11 V without the gate's silicon overlayer (Caraveo-Frescas et al., Applied Physics Letters, 2012). No measured shift was compared for Yb.", "limits": "There is no silicon channel, gate metal or fixed charge, and the layer was put at the interface by hand. The potentials have no explicit long-range electrostatics. PET-MAD's energies favour large dipoles more than r²SCAN's do, so it probably exaggerates differences between layers. The slab's free faces can set its gap. The melt's height is fixed by an assumed volume for each oxide, which the added thickness mostly repeats.", "note": "This is one small glass. Its step scatters from glass to glass by 0.6 to 1.2 V, depending on the layer, so only the mean of many is a prediction. A state's shares are of its weight inside VASP's PAW spheres, and another division would give other shares.", "zero_of_the_shifts": "The blank only adds HfO₂ to HfO₂, which should shift nothing, yet its vacuum step lies 0.26 ± 0.05 V from that of the stack with no layer, for an unknown cause. So the zero of these shifts is unsure by about that much, and those from the blank were mostly more negative than the measured ones.", "threshold_shift_of_all_cells_V": {"mean": -0.424, "standard_error": 0.083, "cells": 128, "mean_from_the_stack_with_no_layer": -0.159}, "r2SCAN": {"vacuum_step_hafnia_less_silica_eV": -0.673, "slab_gap_eV": 4.07, "highest_filled_state_shares": {"O": 0.94, "Si": 0.0, "Hf": 0.06, "Gd": 0.0, "Yb": 0.0}, "lowest_empty_state_shares": {"O": 0.15, "Si": 0.0, "Hf": 0.82, "Gd": 0.02, "Yb": 0.02}, "threshold_shift_V": -0.325, "largest_force_left_eV_per_angstrom": 0.444, "dopants": {"Gd": {"effective_coordination_number": 5.56, "oxygen_bond_angstrom": 2.318, "share_of_its_oxygens_on_Si": 0.43, "share_of_its_oxygens_on_Hf": 0.62}, "Yb": {"effective_coordination_number": 5.46, "oxygen_bond_angstrom": 2.219, "share_of_its_oxygens_on_Si": 0.5, "share_of_its_oxygens_on_Hf": 0.45}}, "Si_O_Si_bridges": 40, "oxygens_on_one_Si": 16, "O_O_bonds": 0}, "structure_from_the_learned_potentials": {"cell_angstrom": [10.5, 10.5, 29.0], "elements": "O O Si Si Si Si O Si O O O Si O O O O O O O O Si Si Si Si O O O O O O O Si O O O O O O Si O Si O O O Si Si Si Si O O Si Si Si O O O Si O O O O O O Si Si Si O O O O O O Hf O O O Hf O Hf O O Hf Hf O Hf O O O O Hf O Hf Hf O O O O O O O O O O O O O O O O Hf O O Hf Hf O Hf O O O O Hf Hf Hf O Hf Hf Hf Hf O O O O O O Hf O O O O Hf Hf O O Hf O O O O Gd Yb O O O Gd Gd Yb O O Yb O Yb O O Gd", "tags": "01000011111001110101001001000010001001101101101111101111101100010011000011211122222122212221112211222121211111121222211212121221121122211211212111111111111111111111", "positions_angstrom": [[1.488, 1.186, 6.926], [3.637, 1.494, 9.806], [5.208, 3.607, 6.27], [2.001, 6.512, 8.491], [0.108, 1.765, 7.621], [2.524, 10.424, 6.7], [8.445, 3.174, 11.588], [8.136, 1.548, 11.646], [2.966, 6.06, 12.02], [3.784, 0.936, 12.483], [1.777, 7.328, 18.31], [10.142, 4.735, 7.921], [2.964, 9.984, 8.219], [9.847, 9.783, 10.129], [4.849, 9.766, 10.274], [5.824, 1.724, 15.427], [0.076, 7.246, 5.127], [0.416, 6.758, 11.653], [6.92, 10.474, 6.139], [9.136, 6.934, 13.758], [5.449, 0.636, 6.473], [6.545, 5.991, 6.412], [2.791, 6.749, 17.174], [3.738, 6.014, 6.135], [5.057, 3.62, 7.887], [6.797, 4.143, 9.96], [7.717, 6.801, 5.656], [5.443, 2.107, 5.793], [2.614, 6.814, 5.303], [1.752, 9.341, 5.768], [2.22, 7.272, 9.894], [5.653, 4.68, 8.95], [9.348, 0.839, 7.111], [1.266, 7.563, 7.495], [7.32, 8.763, 10.733], [9.539, 5.99, 7.1], [3.376, 6.123, 7.72], [5.775, 8.892, 12.779], [8.266, 4.411, 10.526], [9.103, 8.836, 6.242], [5.724, 8.729, 11.165], [0.176, 1.641, 9.255], [10.342, 3.314, 7.14], [9.712, 1.11, 11.868], [4.511, 5.904, 11.384], [9.23, 7.217, 6.056], [2.978, 1.667, 11.266], [9.793, 6.08, 12.564], [4.468, 5.036, 10.001], [9.242, 4.445, 9.253], [0.117, 0.67, 10.57], [4.172, 0.146, 9.098], [1.944, 7.295, 11.512], [8.521, 5.672, 11.554], [10.451, 4.78, 13.32], [2.156, 8.61, 12.37], [9.887, 8.859, 17.705], [7.96, 9.428, 8.336], [1.604, 0.649, 11.225], [7.709, 0.814, 10.261], [6.523, 4.466, 5.844], [3.907, 4.44, 5.707], [3.986, 0.092, 5.953], [8.216, 9.791, 9.869], [1.427, 7.761, 5.878], [8.323, 10.082, 6.909], [5.441, 5.459, 12.585], [5.074, 7.315, 10.806], [5.176, 6.732, 5.945], [1.083, 5.178, 8.531], [6.45, 5.825, 8.063], [5.37, 0.556, 8.092], [7.17, 2.148, 20.026], [4.638, 3.357, 17.582], [7.497, 4.122, 22.051], [6.546, 8.061, 18.662], [5.59, 8.344, 16.835], [2.759, 2.684, 19.442], [7.498, 7.903, 23.43], [0.502, 6.657, 21.848], [3.998, 4.128, 22.06], [5.748, 5.239, 22.334], [3.996, 7.906, 23.436], [9.339, 8.1, 19.108], [5.748, 10.495, 22.343], [0.498, 4.127, 22.06], [9.247, 1.358, 23.823], [7.361, 4.739, 14.535], [2.247, 1.362, 23.83], [3.997, 2.658, 23.454], [5.748, 1.36, 23.82], [0.576, 6.326, 19.578], [7.422, 6.334, 19.566], [8.797, 3.106, 19.62], [2.248, 9.055, 23.867], [2.248, 3.807, 23.873], [10.053, 3.796, 15.745], [7.589, 3.02, 16.76], [9.244, 3.803, 23.872], [0.5, 9.381, 22.05], [3.99, 1.409, 21.867], [7.584, 5.351, 17.876], [2.246, 6.612, 23.814], [3.559, 0.146, 15.074], [7.496, 1.405, 21.865], [7.104, 0.989, 18.382], [7.174, 1.362, 12.888], [2.1, 1.563, 16.881], [3.548, 8.203, 16.693], [3.961, 2.108, 16.174], [9.102, 0.254, 20.218], [3.986, 6.657, 21.85], [7.476, 0.999, 16.379], [0.5, 7.905, 23.435], [5.75, 9.05, 23.862], [2.248, 0.0, 22.348], [7.498, 9.377, 22.044], [10.13, 2.027, 17.685], [8.569, 9.832, 17.437], [3.996, 9.382, 22.05], [0.352, 1.687, 15.77], [0.497, 2.658, 23.455], [3.991, 1.119, 19.686], [9.249, 6.608, 23.802], [7.667, 9.735, 19.305], [9.248, 5.238, 22.334], [2.247, 5.245, 22.339], [3.985, 4.336, 19.335], [2.333, 0.149, 20.22], [5.751, 3.804, 23.873], [5.931, 0.112, 20.26], [10.055, 7.857, 16.501], [5.746, 6.61, 23.801], [0.499, 1.41, 21.868], [7.498, 2.656, 23.451], [2.198, 5.261, 20.13], [5.773, 5.37, 20.132], [9.246, 9.048, 23.86], [9.206, 5.629, 20.231], [9.157, 3.807, 17.772], [9.249, 10.494, 22.343], [6.005, 6.854, 15.701], [7.496, 6.651, 21.846], [2.383, 10.008, 16.815], [3.993, 5.86, 17.823], [0.97, 10.232, 15.348], [2.054, 6.134, 15.866], [8.951, 1.342, 15.078], [6.874, 6.665, 13.644], [2.023, 10.459, 13.475], [5.336, 2.808, 19.997], [6.365, 9.748, 15.748], [0.015, 5.323, 17.912], [6.068, 4.611, 16.325], [0.579, 1.309, 19.54], [5.439, 0.302, 13.78], [1.256, 2.126, 14.045], [0.667, 9.859, 18.028], [10.478, 6.022, 15.718], [3.735, 3.568, 14.934], [8.753, 3.329, 14.052], [4.08, 0.232, 17.832], [2.604, 3.158, 11.611], [2.217, 4.04, 13.474]]}, "structure_after_r2SCAN": {"cell_angstrom": [10.5, 10.5, 29.0], "elements": "O O Si Si Si Si O Si O O O Si O O O O O O O O Si Si Si Si O O O O O O O Si O O O O O O Si O Si O O O Si Si Si Si O O Si Si Si O O O Si O O O O O O Si Si Si O O O O O O Hf O O O Hf O Hf O O Hf Hf O Hf O O O O Hf O Hf Hf O O O O O O O O O O O O O O O O Hf O O Hf Hf O Hf O O O O Hf Hf Hf O Hf Hf Hf Hf O O O O O O Hf O O O O Hf Hf O O Hf O O O O Gd Yb O O O Gd Gd Yb O O Yb O Yb O O Gd", "tags": "01000011111001110101001001000010001001101101101111101111101100010011000011211122222122212221112211222121211111121222211212121221121122211211212111111111111111111111", "positions_angstrom": [[1.488, 1.186, 6.926], [3.619, 1.494, 9.806], [5.208, 3.607, 6.27], [2.001, 6.512, 8.491], [0.108, 1.765, 7.621], [2.524, 10.424, 6.7], [8.377, 3.108, 11.563], [8.11, 1.489, 11.65], [3.053, 5.993, 12.023], [3.742, 0.899, 12.446], [1.446, 6.969, 17.89], [10.142, 4.735, 7.921], [2.964, 9.984, 8.219], [9.856, 9.734, 10.134], [4.873, 9.754, 10.249], [5.541, 1.437, 15.303], [0.076, 7.246, 5.127], [0.49, 6.561, 11.626], [6.92, 10.474, 6.139], [9.119, 6.968, 13.561], [5.449, 0.636, 6.473], [6.545, 5.991, 6.412], [2.485, 6.373, 16.778], [3.738, 6.014, 6.135], [5.057, 3.62, 7.887], [6.8, 4.063, 9.895], [7.717, 6.801, 5.656], [5.443, 2.107, 5.793], [2.614, 6.814, 5.303], [1.752, 9.341, 5.768], [2.246, 7.238, 9.892], [5.653, 4.68, 8.95], [9.348, 0.839, 7.111], [1.266, 7.563, 7.495], [7.332, 8.644, 10.664], [9.539, 5.99, 7.1], [3.376, 6.123, 7.72], [5.764, 8.769, 12.659], [8.257, 4.324, 10.472], [9.103, 8.836, 6.242], [5.73, 8.634, 11.045], [0.152, 1.62, 9.255], [10.342, 3.314, 7.14], [9.697, 1.073, 11.866], [4.594, 5.877, 11.387], [9.23, 7.217, 6.056], [2.929, 1.66, 11.259], [9.732, 5.994, 12.446], [4.49, 4.953, 10.044], [9.236, 4.356, 9.206], [0.093, 0.64, 10.559], [4.172, 0.146, 9.098], [1.983, 7.163, 11.498], [8.533, 5.633, 11.38], [10.263, 4.682, 13.277], [2.174, 8.49, 12.329], [9.562, 8.568, 17.461], [7.96, 9.428, 8.336], [1.583, 0.598, 11.2], [7.689, 0.726, 10.284], [6.523, 4.466, 5.844], [3.907, 4.44, 5.707], [3.986, 0.092, 5.953], [8.226, 9.723, 9.873], [1.427, 7.761, 5.878], [8.323, 10.082, 6.909], [5.6, 5.542, 12.563], [5.028, 7.262, 10.654], [5.176, 6.732, 5.945], [1.083, 5.178, 8.531], [6.45, 5.825, 8.063], [5.37, 0.556, 8.092], [6.886, 1.917, 19.735], [4.213, 2.878, 17.348], [7.209, 3.81, 21.687], [6.246, 7.845, 18.386], [5.179, 8.347, 16.681], [2.444, 2.404, 19.297], [7.21, 7.591, 23.066], [0.215, 6.345, 21.485], [3.71, 3.816, 21.697], [5.46, 4.927, 21.97], [3.708, 7.594, 23.072], [8.994, 7.8, 18.841], [5.46, 10.183, 21.979], [0.21, 3.815, 21.696], [8.959, 1.046, 23.459], [7.522, 4.922, 14.7], [1.959, 1.05, 23.466], [3.709, 2.346, 23.09], [5.46, 1.048, 23.456], [0.274, 6.02, 19.248], [7.125, 6.085, 19.262], [8.517, 2.834, 19.302], [1.96, 8.743, 23.503], [1.96, 3.495, 23.509], [9.942, 3.455, 15.533], [7.415, 2.776, 16.224], [8.956, 3.491, 23.508], [0.212, 9.069, 21.686], [3.702, 1.097, 21.503], [7.269, 4.954, 17.683], [1.958, 6.3, 23.45], [3.458, -0.209, 14.937], [7.208, 1.093, 21.501], [6.845, 0.797, 18.067], [7.113, 1.314, 12.881], [1.958, 1.112, 16.901], [3.202, 7.813, 16.292], [3.607, 1.908, 15.73], [8.826, -0.044, 19.901], [3.698, 6.345, 21.486], [7.328, 0.712, 16.114], [0.212, 7.593, 23.071], [5.462, 8.738, 23.498], [1.96, -0.312, 21.984], [7.21, 9.065, 21.68], [9.817, 1.723, 17.411], [8.293, 9.595, 17.2], [3.708, 9.07, 21.686], [0.2, 1.449, 15.658], [0.21, 2.346, 23.091], [3.731, 0.837, 19.306], [8.961, 6.296, 23.438], [7.356, 9.493, 19.033], [8.96, 4.926, 21.97], [1.959, 4.933, 21.975], [3.658, 4.009, 19.058], [2.124, -0.185, 19.847], [5.463, 3.492, 23.509], [5.641, -0.124, 19.913], [9.708, 7.603, 16.229], [5.458, 6.298, 23.437], [0.211, 1.098, 21.504], [7.21, 2.344, 23.087], [1.886, 4.985, 19.793], [5.468, 5.1, 19.803], [8.958, 8.736, 23.496], [8.917, 5.352, 19.904], [8.851, 3.546, 17.475], [8.961, 10.182, 21.979], [5.639, 6.722, 15.667], [7.208, 6.339, 21.482], [2.104, 9.599, 16.67], [3.622, 5.422, 17.461], [0.82, 10.0, 15.145], [1.72, 5.71, 15.484], [8.888, 1.031, 14.88], [6.848, 6.861, 13.827], [1.987, 10.295, 13.387], [5.052, 2.532, 19.7], [6.243, 9.472, 15.462], [-0.323, 5.028, 17.602], [5.656, 4.472, 16.076], [0.364, 1.044, 19.23], [5.34, 0.126, 13.641], [1.714, 2.029, 14.376], [0.368, 9.514, 17.8], [10.062, 5.76, 15.417], [3.888, 3.617, 14.761], [8.388, 3.154, 14.094], [3.972, -0.531, 17.633], [2.459, 3.115, 11.646], [2.137, 4.123, 13.538]]}, "run_times": ["melt and quench of 2 cells with the learned potential PET-MAD, 64 runs (164 atoms): 2,868 to 4,470 s each on 4 vCPUs (AMD EPYC, Intel Xeon).", "r²SCAN relaxation in VASP, 128 runs (164 atoms): 917 to 5,126 s each on 16 vCPUs (AMD EPYC, Intel Xeon).", "HSE06 single point in VASP, 4 runs (164 atoms): 1,371 to 2,022 s each on 16 vCPUs (AMD EPYC, Intel Xeon)."]}